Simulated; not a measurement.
{"formula": "SrPtSn4", "space_group": "Cmcm", "property": "Mössbauer parameters", "of": {"nucleus": "119Sn"}, "method": {"name": "r²SCAN", "program": "dft", "known_error": "In our tests its isomer shifts missed 27 measured ones by 0.12 mm/s on average, and its splittings were typically a quarter off, and too large for tin(II)."}, "notes": ["The parameters are for atoms at rest. Velocities are for the γ ray of 23.87 keV. The splitting has the sign of eQVzz, for the excited level's tabulated quadrupole moment Q of −132 mb (Stone, IAEA, INDC(NDS)-0833, 2021). A site's number counts its element's sites in the structure's order.", "The isomer shift is against CaSnO₃ or SnO₂, from the density at the nucleus by a straight line that is fitted to the measured shifts of 27 sites. How well it ranks similar crystals hasn't been tested.", "Spin–orbit coupling is left out, which can move the gradients at and beside Pt and Sn. In our tests it moved some heavy elements' by next to nothing, and Bi's in Bi₂Se₃ by over half.", "The remaining notes are on the crystal's structure and ground state.", "r²SCAN puts grey tin, the reference for Sn, about 0.1 eV per atom too far below white tin, the metal (against the real difference in Mehl et al., arXiv:2010.07168). So a metal's formation energy can be about 0.1 eV too high for each Sn atom, as our fit to measured intermetallics also finds, with a wide scatter. That changes its energy above the hull only where elemental Sn is a competing phase."], "values": {"sites": {"Sn1": {"isomer_shift_mm_per_s": 2.56, "quadrupole_splitting_mm_per_s": -0.64, "Vzz_1e21_V_per_m2": 7.2, "asymmetry": 0.68, "Vzz_axis": "at 46° to its shortest bond (to Sn)"}, "Sn2": {"isomer_shift_mm_per_s": 2.51, "quadrupole_splitting_mm_per_s": 0.97, "Vzz_1e21_V_per_m2": -11.0, "asymmetry": 0.62, "Vzz_axis": "along b (towards a neighbouring Pt)"}, "Sn3": {"isomer_shift_mm_per_s": 2.24, "quadrupole_splitting_mm_per_s": -0.89, "Vzz_1e21_V_per_m2": 10.7, "asymmetry": 0.05, "Vzz_axis": "at 89° to its shortest bond (to Pt)"}}, "mean_isomer_shift_mm_per_s": 2.39}, "structure": {"cell": {"a": 4.532, "b": 18.511, "c": 7.403}, "sites": [["Sr", "4c", 0, 0.3802, 0.25], ["Pt", "4c", 0, 0.7094, 0.25], ["Sn", "4a", 0, 0, 0], ["Sn", "4c", 0, 0.5639, 0.25], ["Sn", "8f", 0, 0.1889, 0.0358]], "relaxed_in": "r²SCAN", "starting_structure": "a calculated one from the Alexandria database"}, "ground_state": {"method": "r²SCAN", "program": "dft", "energy_above_hull_meV_per_atom": 73, "magnetic_order": "none"}, "notes_on_the_results": {"notes": ["By Löwdin's projections, Sn1's valence shell holds 1.54 s and 2.51 p electrons, of which the p orbital along the axis of Vzz holds 0.76 electrons, and the two across it 0.88 each on average; Sn2's valence shell holds 1.54 s and 2.45 p electrons, of which the p orbital along the axis of Vzz holds 0.89 electrons, and the two across it 0.78 each on average; Sn3's valence shell holds 1.48 s and 2.60 p electrons, of which the p orbital along the axis of Vzz holds 0.78 electrons, and the two across it 0.91 each on average. These counts move charge from anions to cations, so they compare only between sites with like neighbours, and to about 0.03 electron. In our tests an imbalance of under 0.2 electron followed the gradient poorly. In a few test crystals an s electron was worth about +3.6 mm/s of shift, and a p electron −0.4."]}, "run_times": {"this_property": ["r²SCAN single point with electric field gradients, 2 runs (12 atoms): 11 s (360 k-points) and 20 s (756 k-points) on 16 vCPUs (AMD EPYC).", "r²SCAN single point (12 atoms, 360 k-points): 19 s on 16 vCPUs (AMD EPYC).", "Together these used 13 vCPU-minutes."]}}